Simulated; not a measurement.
{"formula": "AlGeP", "space_group": "P3m1", "property": "large polarons", "method": {"name": "r²SCAN, by Fröhlich's model and Feynman's solution of it, from the band masses, the Born charges and the vibrations at Γ", "program": "dft", "known_error": "In our tests on six simple semiconductors and halides, the electrons' coupling lay within 20% of the value that follows from measurements in five (listed by Devreese, arXiv:cond-mat/0004497) and was half of it in CuCl (whose measured phonon we took from memory), and holes, edges of d or f bands and compounds of Pb, Bi or Po weren't tested."}, "notes": ["Masses are in electron masses, at the polar phonons' energy from each band edge, and α is the Fröhlich coupling. The model leaves out short-range forces, which can trap a carrier whatever its α."], "caution": "Some of these results are doubtful; see the notes after them.", "values": {"electron_frohlich_coupling": 0.151, "electron_polaron_binding_meV": 8.3, "electron_polaron_mass_m_e": 0.39, "hole_frohlich_coupling": 0.147, "hole_polaron_binding_meV": 8.1, "hole_polaron_mass_m_e": 0.4, "mean_longitudinal_polar_phonon_meV": 55}, "structure": {"cell": {"a": 3.92, "c": 9.641}, "sites": [["Al", "1a", 0, 0, 0], ["Al", "1b", "1/3", "2/3", 0.3268], ["Ge", "1a", 0, 0, 0.7411], ["Ge", "1c", "2/3", "1/3", 0.6521], ["P", "1b", "1/3", "2/3", 0.0816], ["P", "1c", "2/3", "1/3", 0.4067]], "relaxed_in": "r²SCAN", "starting_structure": "a calculated one from the Alexandria database"}, "ground_state": {"method": "r²SCAN", "program": "dft", "energy_above_hull_meV_per_atom": 63, "magnetic_order": "none"}, "notes_on_the_results": {"notes": ["ε∞ is 9.80 and ε₀ is 11.4, and 1/ε∞ − 1/ε₀, as a mean over directions, is 0.0141. The longitudinal polar modes that screen most lie at about 56 meV.", "Electrons, at M: the conductivity mass is 0.37, and α uses ⟨√m⟩² = 0.46. Summed over the polar modes, α is 0.15, and with a mean phonon of 55 meV the length √(ħ/2mω) is 12.3 Å. The polaron is bound by 8.3 meV, and its mass is 0.39. With the band's anisotropy, the coupling adds to the polaron's mass, to first order, as α = 0.19 would in a round band. By direction and band, the masses run from about 0.22 to 3.4 or more, so one mass stands for them only roughly.", "Holes, at Γ: the conductivity mass is 0.39, and α uses ⟨√m⟩² = 0.41, over 2 bands. Summed over the polar modes, α is 0.15, and with a mean phonon of 55 meV the length √(ħ/2mω) is 13.0 Å. The polaron is bound by 8.1 meV, and its mass is 0.40. With the band's anisotropy, the coupling adds to the polaron's mass, to first order, as α = 0.19 would in a round band. By direction and band, the masses run from about 0.074 to 4.4 or more, so one mass stands for them only roughly.", "Each band within 0.12 eV of an edge is calculated out to 0.4 Å⁻¹ from it, and interpolated smoothly between the calculated directions. The conductivity mass is from the carriers' mean squared speed in those bands, by Boltzmann's weights. Their kT is set to two fifths of the phonons' energy, so that a parabolic band's current would be carried at that energy.", "For the coupling and the range of masses, a band is taken as a parabola in each direction, which understates α and the polaron's mass where it flattens further out. Where it doesn't reach the phonons' energy, the parabola is fitted where it comes nearest to that, and is rough. In the coupling, a split-off band counts by its Boltzmann factor at 300 K, or is left out if it's over 0.04 eV away and flat in some direction. A polaron's mass is the conductivity mass times the factor that Feynman's whole solution gives for the ellipsoid that best fits its band.", "With so narrow a calculated gap, ε∞ and a light band's mass can be far off, and the polarons' values with them.", "The remaining notes are on the crystal's structure and ground state.", "At its size, the gap in r²SCAN is typically 20 to 40% too narrow, by our tests, and can be under half the real one."]}, "run_times": {"this_property": ["r²SCAN DFPT Γ-point phonons, permittivity and Born charges with their ground state (6 atoms, 243 k-points, 1,125-point k-mesh for the density and further k-points of its own for the field's response): 39 s on 16 vCPUs (AMD EPYC).", "r²SCAN single point with band energies, 3 runs (6 atoms, 72 k-points): from 11 s (bands at 98 k-points) to 23 s (bands at 338 k-points) on 4 vCPUs, summing to 45 s.", "Together these used 13 vCPU-minutes."]}}